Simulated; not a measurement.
{"formula": "BaPt4Ge4", "space_group": "I4/m", "property": "plasma frequency and Fermi velocity", "method": {"name": "r²SCAN", "program": "The DFT code and BoltzTraP2 26.3.1", "known_error": "In our tests on 28 metals, its plasma frequencies missed the measured ones by 13% in the median and were mostly too high, most of all in the magnets Fe and FeSn, at 1.7 and 2.6 times the measured."}, "notes": ["BoltzTraP2 interpolated the bands from 414 irreducible k-points. The sums over the Fermi surface are at 300 K, without spin–orbit coupling. The plasma frequency is Drude's, unscreened. All electrons are taken to have one mean free path λ, which isn't calculated. Correlations that make electrons heavier are left out."], "structure": {"cell": {"a": 8.743, "c": 4.762}, "sites": [["Ba", "2a", 0, 0, 0], ["Pt", "8h", 0.1899, 0.3385, 0], ["Ge", "8h", 0.127, 0.614, 0]], "relaxed_in": "r²SCAN", "starting_structure": "a calculated one, made by putting other elements into a structure from the Materials Project or the Crystallography Open Database and relaxing it with the learned potential PET-OMat"}, "values": {"plasma_frequency_eV": 2.6, "rms_fermi_velocity_1e5_m_per_s": 4.21, "resistivity_times_mean_free_path_1e-16_ohm_m2": 33.4, "lowest_plasma_frequency_eV": 2.49, "highest_plasma_frequency_eV": 2.81, "resistivity_times_mean_free_path_along_best_axis_1e-16_ohm_m2": 28.2, "resistivity_times_mean_free_path_along_worst_axis_1e-16_ohm_m2": 36.9}, "ground_state": {"method": "r²SCAN", "program": "dft", "energy_above_hull_meV_per_atom": 23, "magnetic_order": "none"}, "notes_on_the_results": {"notes": ["The plasma frequency is 2.49 eV in the ab plane and 2.81 along c, with a root mean square of 2.60. On their own k-mesh, these sums have 0.30 states per eV and atom at the Fermi level.", "The resistivity times λ is 36.9 × 10⁻¹⁶ Ω m² in the ab plane and 28.2 along c, with a harmonic mean of 33.4.", "The remaining notes are on the crystal's structure and ground state.", "The crystal's relaxation began in space group I4 with 9 atoms in the primitive cell, and ended within 0.03 Å of the higher symmetry of space group I4/m."]}, "run_times": {"this_property": ["r²SCAN single point with band energies (9 atoms, 256 k-points, bands at 60 k-points): 34 s on 4 vCPUs (AMD EPYC).", "r²SCAN single point with band energies, 4 runs (9 atoms, 256 k-points): from 19 s (bands at 168 k-points) to 41 s (bands at 320 k-points) on 16 vCPUs (AMD EPYC), summing to 1.9 min.", "BoltzTraP2, band interpolation and Boltzmann transport, 3 runs (9 atoms, 5 bands): from 4 s (60 irreducible k-points) to 4 s (414 irreducible k-points) on 4 vCPUs (AMD EPYC), summing to 12 s.", "Together these used 34 vCPU-minutes."]}}